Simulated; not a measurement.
{"formula": "Ba3SiO", "space_group": "Imma", "property": "quasiparticle band gap", "method": {"name": "G₀W₀ from HSE06, without phonons or spin–orbit coupling, but for the values that name the coupling", "program": "dft", "known_error": "In our tests on six crystals whose gaps in r²SCAN are too narrow to start from, G₀W₀ from HSE06 without spin–orbit coupling was 0.1 to 0.5 eV wider than the measured gap."}, "notes": ["For the gap with spin–orbit coupling, each band edge is moved as the coupling moves it in r²SCAN.", "The DFT code gives the quasiparticle levels, and our own scripts extrapolate them in plane waves and k-points and interpolate them onto a denser mesh of k-points."], "caution": "Some of these results are doubtful; see the notes after them.", "values": {"band_gap_eV": 0.52, "gap_type": "direct", "valence_top_at": "Γ", "conduction_bottom_at": "Γ", "least_direct_gap_eV": 0.52, "numerical_error_eV": 0.07, "quasiparticle_weight_at_valence_top": 0.71, "quasiparticle_weight_at_conduction_bottom": 0.73, "gap_between_the_same_states_in_HSE06_eV": 0.33, "gap_between_the_same_states_with_bare_exchange_eV": 4.2, "band_gap_with_spin_orbit_eV": 0.52, "least_direct_gap_with_spin_orbit_eV": 0.52}, "measured": ["Measured on Ba3SiO (orthorhombic inverse perovskite, Pnma): band gap 0.62 eV (ceramic, 300 K, diffuse reflectance)."], "structure": {"cell": {"a": 7.521, "b": 10.699, "c": 7.541}, "sites": [["Ba", "4e", 0, 0.25, 0.0781], ["Ba", "8g", 0.25, 0.5404, 0.25], ["Si", "4e", 0, 0.25, 0.5104], ["O", "4a", 0, 0, 0]], "relaxed_in": "r²SCAN+rVV10", "starting_structure": "a guess, made by putting other elements into another crystal's structure, and relaxing or resizing it with learned potentials"}, "ground_state": {"method": "r²SCAN+rVV10", "program": "dft", "energy_above_hull_meV_per_atom": 0, "band_gap_eV": 0.17, "magnetic_order": "none"}, "notes_on_the_results": {"notes": ["Those differ slightly, which adds to the error of any difference between the runs, and can by itself fail a check.", "On 48 k-points, with the screening and the empty bands cut off at 100 eV, G₀W₀'s gap is an unconverged 0.41 eV. Extrapolating the mesh, from 16 and 48 points, changes that by +0.06 eV. Extrapolating the basis, by runs with harder PAW files and cutoffs of up to 260 eV on a coarser mesh, and by a remainder that is fitted to higher cutoffs in small cells, changes it by +0.05 eV. The numerical error is about ±0.07 eV, mostly from the basis.", "Spin–orbit coupling changes r²SCAN's gap by under 0.02 eV.", "With the coupling, r²SCAN's least direct gap is 0.20 eV. Its bands are taken not to be inverted, since the states on the gap's two sides don't exchange their weights on the elements."]}, "run_times": {"this_property": ["G₀W₀@HSE06 quasiparticle energies with their ground state (10 atoms, 16 k-points, 729 bands, 100 eV screening cutoff): 98 s on 4 vCPUs (Intel Xeon).", "G₀W₀@HSE06 quasiparticle energies with their ground state (10 atoms, 48 k-points, 729 bands, 100 eV screening cutoff): 43 s on 16 vCPUs (AMD EPYC).", "HSE06 ground state for G₀W₀, with its SCF unconverged (10 atoms, 1 k-point): 13 s on 4 vCPUs (Intel Xeon).", "HSE06 ground state for G₀W₀, with its SCF unconverged, 3 runs (10 atoms, 1 k-point): 9 to 16 s each on 16 vCPUs, summing to 34 s.", "G₀W₀@HSE06 quasiparticle energies with their ground state (10 atoms, 1 k-point, 729 bands, 100 eV screening cutoff): 1.9 min on 4 vCPUs (Intel Xeon).", "G₀W₀@HSE06 quasiparticle energies with their ground state, 3 runs (10 atoms, 1 k-point): from 2.1 min (781 bands, 105 eV screening cutoff) to 9.9 min (2,928 bands, 260 eV screening cutoff) on 16 vCPUs (Intel Xeon), summing to 15 min.", "r²SCAN+rVV10 single point with band energies (10 atoms, 72 k-points, bands at 12 k-points): 19 s on 4 vCPUs (Intel Xeon).", "r²SCAN single point, 2 runs (10 atoms): 7 s (3×3×3 k-mesh) and 12 s (5×5×5 k-mesh) on 4 vCPUs.", "r²SCAN single point with band energies (10 atoms, 72 k-points, bands at 92 k-points): 10 s on 16 vCPUs (AMD EPYC).", "r²SCAN single point with band energies, 2 runs (10 atoms, 72 k-points, bands at 4 k-points): 8 to 9 s each on 4 vCPUs.", "r²SCAN+SOC single point with band energies, 2 runs (10 atoms, 48 k-points): 5 s (bands at 7 k-points) and 11 s (with a search for the band edges over many further k-points) on 16 vCPUs.", "r²SCAN single point with band energies (10 atoms, 48 k-points, bands at 7 k-points): 15 s on 4 vCPUs (Intel Xeon).", "Together these used 4.8 vCPU-hours."]}}